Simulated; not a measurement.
{"formula": "NpO2I", "space_group": "P2_1/m", "property": "magnetic ordering temperature, exchange couplings and magnons", "method": {"name": "r²SCAN+rVV10 fit to collinear orders' energies, with a classical Monte Carlo", "program": "The DFT code and UppASD 6.0.2", "known_error": "Our tests had too few crystals with such spins to give its error."}, "notes": ["These values belong to the calculated collinear order, which may well not be the real one, and another order would have others.", "The couplings are from the energies of collinear orders, with the relaxed crystal held. 16 runs were made, in cells of up to 32 atoms. The k-meshes have 30 to 60 points.", "The Curie–Weiss temperature is much rougher than an ordering temperature, and can have the wrong sign where couplings compete.", "With the same couplings, quantum spins S would have mean-field and Curie–Weiss temperatures (S + 1)/S times as large as these classical ones.", "The remaining notes are on the crystal's structure and ground state.", "A partly filled 5f shell has several states in r²SCAN, and a calculation can end in one that is up to 0.1 eV per atom above the lowest, with another gap and another ranking of the magnetic orders. An order of the 5f electrons can distort a crystal far more here than it really does: in our tests it strained a cubic one by 3.5%.", "The ground state's moments on neptunium are the spins alone, without the orbital moments that spin–orbit coupling brings. The real moments on neptunium, and their order, may be quite different, or they may vanish.", "r²SCAN puts the filled 5f levels of neptunium too high and the empty ones too low, so the real gap may be much wider than r²SCAN's, as it was by 1.5 to 2 eV in our tests of three dioxides.", "The ground state's two gaps alone don't show whether spin–orbit coupling has inverted the bands.", "With spin–orbit coupling a gap in r²SCAN+rVV10 is usually too narrow, unless the bands are inverted, so it needn't be nearer the real one than the gap without.", "r²SCAN+rVV10 can choose the wrong magnetic order, or give one to a crystal that really has none."], "caution": "Some of these results are doubtful; see the notes after them.", "structure": {"cell": {"a": 4.094, "b": 4.025, "c": 11.09, "beta": 100.16}, "sites": [["Np", "2e", 0.0442, 0.25, 0.141], ["O", "2e", 0.5501, 0.25, 0.1439], ["O", "2e", 0.9916, 0.25, 0.9316], ["I", "2e", 0.8158, 0.25, 0.6375]], "relaxed_in": "r²SCAN+rVV10", "starting_structure": "a guess, made by putting other elements into a known structure and scaling its cell"}, "values": {"neel_temperature_K": null}, "ground_state": {"method": "r²SCAN+rVV10", "program": "dft", "energy_above_hull_meV_per_atom": 193, "magnetic_order": "antiferromagnetic"}, "notes_on_the_results": {"notes": ["Because of the f moments of Np, none of the figures below is given as a value.", "They are fitted to E = −Σ J e·e over pairs of unit vectors, so a positive J favours parallel spins. There are 8 couplings, out to 8.3 Å, which take in those of longer bonds. Of the couplings, 3 are too small to tell from none, and taken as none. The fit misses the energies by 0.37 meV per spin, where those energies span 21 meV per spin. So large a misfit could hide weak couplings that matter, so the results are rough. The spins are Np 2.0 μB, by the orders' net moments. Spin–orbit coupling is left out, and the functional describes the f moments of Np badly, so what follows may be far from the truth.", "The chief couplings in meV, each with the first atom's number of such neighbours and how their spins lie: Np–Np +0.5 (2 at 4.02 Å, opposed), −8.9 (2 at 4.09 Å, opposed), +0.9 (2 at 5.65 Å, half opposed), +0.7 (4 at 5.74 Å, parallel), +0.8 (2 at 6.78 Å, half opposed).", "All of one atom's couplings add up to: Np +19.7 meV. In such a sum each counts as positive where it favours this order. In the model, parallel spins lie 15 meV per spin above this order, with the structure held.", "Cooled in UppASD, the model ends in a spiral or canted state, 0.85 meV per spin below this order. That gain is 8.0% of the cooled state's energy. In that state the Np–Np pairs at 5.65 Å that are opposed in this order have a mean cosine of +0.43, and the Np–Np pairs at 6.78 Å that are opposed in this order have a mean cosine of +0.97.", "In a classical Monte Carlo (UppASD) the cooled state orders at 32 K, against 82 K in mean field. That state isn't the collinear order that was calculated. In one direction its order has next to no stiffness, since its layers or chains are hardly coupled or since couplings cancel, and a lone layer or chain of such spins never quite orders. So the Monte Carlo's figure is only an estimate: the temperature at which the order spreads across the finite sample that was simulated, or across one of its layers. Whether and where the real crystal orders would depend on its anisotropy and on quantum fluctuations, which are left out. The Curie–Weiss temperature is −41 K for these classical spins.", "The remaining notes are on the crystal's structure and ground state.", "The crystal's relaxation began in space group Cmcm with 8 atoms in the primitive cell, and didn't keep that symmetry."]}, "run_times": {"this_property": ["r²SCAN+rVV10 single point, 16 runs (spin-polarised): from 1.7 min (32 atoms, 32 k-points) to 7.2 min (32 atoms, 36 k-points) on 16 vCPUs (Intel Xeon), summing to 59 min.", "UppASD, classical Heisenberg Monte Carlo temperature scan with the model's ground state (4 spins and 24 couplings per cell, supercells of some thousands of spins): 76 s on 16 vCPUs (AMD EPYC).", "Together these used 16 vCPU-hours."]}}